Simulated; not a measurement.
{"series": "Knocking the modifier's own atom off bare W(110), along the normal (24 in the cell, or 28.3 per nm²)", "what_changes": "the modifier, and with it the site", "about": "These values are gathered from the members' own records, and the series may have further members that aren't given here. A pair of members is compared in the methods that have both. The methods disagree on it if two put it in opposite orders, each by more than any stated margin, and it's otherwise too close to tell if one is within that margin. Signs are counted likewise. A percentage is null where the mean size is within the margin. Agreement between methods doesn't show that they're right.", "quantities": [{"quantity": "the least kick that takes it off, in eV", "methods_and_checks": ["Molecular dynamics in r²SCAN in VASP, on few k-points, with each threshold found to within 3%. Where surfaces are compared, each has one site, chosen for its few bonds to the host, and beside a foreign atom if any is. It needn't be the easiest site. A group's atoms all get the same velocity, and the threshold for a recoil of just one of them could be quite different. A sample was searched again in other functionals. Three thresholds in r²SCAN were checked against electron-beam damage. A threshold's largest part is the energy to free an atom, which was checked by 24 elements' cohesive energies, without zero-point or spin–orbit terms. In r²SCAN those are a mean of 0.36 eV (6%) off, and the differences between elements 0.51 eV (25%), of which 94% have the right sign. The three thresholds meet the marks that were set beforehand, but those differences miss theirs, of 20%, so a comparison between elemental solids is rough."], "members": [{"member": "added F: F from atom 80, with 1 bond to W", "r²SCAN": 6.6}, {"member": "added H: H from atom 80, with 1 bond to W", "r²SCAN": 2.5}, {"member": "added O: O from atom 73, with 1 bond to W", "note": "After a weaker kick it comes back while moving fast sideways, and might then bounce off. Its own record lists doubts.", "r²SCAN": 9.21}]}, {"quantity": "the frozen removal energy, in eV", "methods_and_checks": ["In VASP, on few k-points. The energy to take the kicked atoms far away with every atom frozen, theirs and the slab's, as single points on the r²SCAN structure. The slab and the free atoms are each neutral, and each the lowest that a few starting spins led to. The other methods start from r²SCAN's electronic states, and only rVV10 has long-range dispersion. Nothing relaxes, so it's more than a desorption energy. It can't be measured."], "members": [{"member": "added F: F from atom 80, with 1 bond to W", "r²SCAN": 6.42, "r²SCAN+rVV10": 6.48, "PBEsol": 6.89, "RPBE": 6.19}, {"member": "added H: H from atom 80, with 1 bond to W", "r²SCAN": 2.47, "r²SCAN+rVV10": 2.51, "PBEsol": 2.62, "RPBE": 2.26}, {"member": "added O: O from atom 73, with 1 bond to W", "note": "Its own record lists doubts.", "r²SCAN": 7.58, "r²SCAN+rVV10": 7.65, "PBEsol": 8.22, "RPBE": 7.36}], "agreement": {"margin": 0.1, "all methods": {"on_each_member's_sign": {"agree": 3, "disagree": 0}, "on_each_pair's_order": {"agree": 3, "disagree": 0}}, "r²SCAN+rVV10 against r²SCAN": {"on_each_member's_sign": {"agree": 3, "disagree": 0}, "on_each_pair's_order": {"agree": 3, "disagree": 0}, "mean_difference": 0.0567, "mean_absolute_difference_as_percent_of_the_mean_size": 1.0, "mean_absolute_difference_in_changes_between_members_as_percent_of_their_mean_size": 0.6}, "PBEsol against r²SCAN": {"on_each_member's_sign": {"agree": 3, "disagree": 0}, "on_each_pair's_order": {"agree": 3, "disagree": 0}, "mean_difference": 0.42, "mean_absolute_difference_as_percent_of_the_mean_size": 7.7, "mean_absolute_difference_in_changes_between_members_as_percent_of_their_mean_size": 9.6}, "RPBE against r²SCAN": {"on_each_member's_sign": {"agree": 3, "disagree": 0}, "on_each_pair's_order": {"agree": 3, "disagree": 0}, "mean_difference": -0.22, "mean_absolute_difference_as_percent_of_the_mean_size": 4.0, "mean_absolute_difference_in_changes_between_members_as_percent_of_their_mean_size": 0.4}}}]}